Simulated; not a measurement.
{"series": "CH2CCHC(CH2)OH*, on the clean faces of conductors", "what_changes": "the face", "about": "These values are gathered from the members' own records, and the series may have further members that aren't given here. A pair of members is compared in the methods that have both. The methods disagree on it if two put it in opposite orders, each by more than any stated margin, and it's otherwise too close to tell if one is within that margin. Signs are counted likewise. A percentage is null where the mean size is within the margin. Agreement between methods doesn't show that they're right.", "quantities": [{"quantity": "the energy of CH2CCHC(CH2)OH(g) → CH2CCHC(CH2)OH*, in eV", "methods_and_checks": ["Plane-wave PAW DFT. rev-vdW-DF2 made the structures and vibrations, from starts that learned potentials proposed, and r²SCAN+rVV10, optB88-vdW and RPBE are single points on those structures. optB88-vdW is close kin to rev-vdW-DF2, so their agreement shows little, and RPBE has no dispersion, so it binds large fragments too weakly. A star marks what is adsorbed. Each fragment is alone in its cell on a clean face, where a film that grows is crowded and rough. Energies are electronic, with no zero-point energy unless they say so. Against 9 binding energies of H, O and small molecules on Ru, Rh and Ir, derived from measurements, the mean absolute error was 0.33 eV (29% of the mean size) in rev-vdW-DF2, 0.49 (43%) in r²SCAN+rVV10, 0.33 (29%) in optB88-vdW and 0.29 (25%) in RPBE. In rev-vdW-DF2, all of them were too strong. RPBE's error is mostly that of NH₃ and two alkanes, which it binds too weakly or not at all. In rev-vdW-DF2, 7 differences between them of over 0.2 eV (0.61 on average) were 25% off, and 100% had the right sign. So rev-vdW-DF2 missed our pass mark (0.2 eV and 25%, with differences under 50% off and 85% right in sign). Trends between faces are barely tested. No measured case had a halogen, a precursor or a large ligand, or was on Mo or a compound."], "members": [{"member": "Mo(111)", "rev-vdW-DF2": -3.93, "r²SCAN+rVV10": -4.4, "optB88-vdW": -3.79, "RPBE": -2.21}, {"member": "NiSi(010)", "rev-vdW-DF2": -3.44, "r²SCAN+rVV10": -3.99, "optB88-vdW": -3.39, "RPBE": -2.07}, {"member": "PtSi(011)", "rev-vdW-DF2": -3.01, "r²SCAN+rVV10": -3.46, "optB88-vdW": -3.03, "RPBE": -1.99}, {"member": "ScSi(010)", "rev-vdW-DF2": -2.97, "r²SCAN+rVV10": -3.21, "optB88-vdW": -3.1, "RPBE": -1.69}], "agreement": {"margin": 0.05, "all methods but RPBE": {"on_each_member's_sign": {"agree": 4, "disagree": 0}, "on_each_pair's_order": {"agree": 5, "disagree": 1}}, "all methods": {"on_each_member's_sign": {"agree": 4, "disagree": 0}, "on_each_pair's_order": {"agree": 5, "disagree": 1}}, "r²SCAN+rVV10 against rev-vdW-DF2": {"on_each_member's_sign": {"agree": 4, "disagree": 0}, "on_each_pair's_order": {"agree": 5, "disagree": 0, "too_close_to_tell": 1}, "mean_difference": -0.428, "mean_absolute_difference_as_percent_of_the_mean_size": 12.8, "mean_absolute_difference_in_changes_between_members_as_percent_of_their_mean_size": 28.7}, "optB88-vdW against rev-vdW-DF2": {"on_each_member's_sign": {"agree": 4, "disagree": 0}, "on_each_pair's_order": {"agree": 5, "disagree": 0, "too_close_to_tell": 1}, "mean_difference": 0.01, "mean_absolute_difference_as_percent_of_the_mean_size": 2.5, "mean_absolute_difference_in_changes_between_members_as_percent_of_their_mean_size": 26.6}, "RPBE against rev-vdW-DF2": {"on_each_member's_sign": {"agree": 4, "disagree": 0}, "on_each_pair's_order": {"agree": 5, "disagree": 0, "too_close_to_tell": 1}, "mean_difference": 1.35, "mean_absolute_difference_as_percent_of_the_mean_size": 40.4, "mean_absolute_difference_in_changes_between_members_as_percent_of_their_mean_size": 66.2}}}]}